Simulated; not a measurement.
{"material": "amorphous Al₂Hf₂O₇ on InGaAs₂", "family": "amorphous insulators on silicon, germanium and other cubic channels", "design": {"channel": "InGaAs2", "host": "Al", "guest": "Hf", "share": 0.5, "nitrogen": 0}, "what": "one periodic stack of amorphous Al₂Hf₂O₇ and InGaAs₂(001), with two interfaces", "formula": "Al28Ga24Hf28In24As40O110", "method": "A stack is periodic, with two abrupt interfaces on InGaAs₂(001), and has no native oxide, interlayer, hydrogen or fixed charge. Both of the channel's faces end in Ga and In. The insulator has just enough extra anions to take the electrons of the faces' cut bonds. The channel is an unstrained, ordered cell of eight atoms, and not a random alloy. The insulator was melted and quenched between the faces by the learned potential PET-MAD, with every mass set to 25 u, under restraints that keep the channel whole, its back bonds free of anions, the anions apart and the film unpolarised. Then r²SCAN relaxed it for up to about eight steps at one k-point, with the channel's inner planes held, and lined up the two sides by the potentials at their atoms. The insulator's edges are medians over 6 cells of the glass alone, which PET-MAD quenched and r²SCAN relaxed. They are from PBE0 with 1/ε∞ of exact exchange, in one snapshot of PET-MAD's zero-point and 300 K vibrations. The channel's edges are HSE06's at r²SCAN's lattice, with the valence edge raised as spin–orbit coupling raises r²SCAN's. The code is our DFT code, but for the channel's lattice and spin–orbit shift and the glass's ε∞, which are VASP's.", "check_against_measurements": {"summary": "This method failed its check, against internal photoemission from one group on 12 channels and photoemission from seven groups on silicon. Between channels, a change in the insulator's conduction edge over the channel's valence edge was 0.68 eV off (root mean square), where 0.5 was allowed and predicting no change gives 0.70. A change of insulator was 0.69 eV off for electrons, against 0.64, and 0.87 for holes, against 0.92. Without silica, both were about twice as far off as predicting no change. Against internal photoemission, the conduction edges of insulators other than silica lay 0.5 eV too low on silicon, on average, and 0.5 eV too high on germanium. Barriers for holes were 0.7 eV too high on average, and Al₂O₃'s and HfO₂'s on silicon 0.9 to 2.3 eV too high. Nine of the alloy channels weren't compared, SiGe among them. The channel's gap, which the barrier for electrons subtracts, is unchecked, as are the density, the permittivity and the bonds.", "properties": {}}, "caveats": ["The potential feels no long-range field, and it sets where the ions near the interface end up, and so the interface's dipole. Melting eight pairs again in r²SCAN moved their mean barriers by up to 0.7 eV, and the standard errors leave that out.", "A stack has a gap if r²SCAN gives it over 0.3 eV at its one k-point. The others are averaged in, and the mean is unsound if they are the majority.", "By our own rule, a cell is partly crystallised if its cations' strongest Bragg peak is over half a perfect crystal's. Glassy ones have 0.15 to 0.4 of it, and some lie between.", "The hybrid's gaps of these glasses can miss those of real films by about 2 eV either way. Silica's is 9.9 eV against a measured 8.9 (Afanas'ev and Stesmans, 2000)."], "against_photoemission": "This very pair wasn't compared. In the check's Al₂O₃ on InGaAs₂, the insulator's conduction edge over the channel's valence edge is 0.27 eV below one group's measured value, and the barrier for holes is 1.33 eV above what follows from that group's gap of the insulator. In the check's HfO₂ on InGaAs₂, the insulator's conduction edge over the channel's valence edge is within 0.1 eV of one group's measured value, and the barrier for holes is 0.55 eV above what follows from that group's gap of the insulator. This design may miss by another amount.", "this_stack": {"electron_barrier_ev": 3.161, "hole_barrier_ev": 2.961, "r2scan_gap_at_one_k_point_ev": 1.498}, "mean_of_all_stacks": {"electron_barrier_ev": 3.043, "hole_barrier_ev": 3.079, "percent_with_a_gap": 100.0}, "partly_crystallised": false, "strongest_bragg_peak_of_the_cations": 0.194, "mean_atom_of_the_channel_faces": {"bonds_to_insulator_anions": 2.125, "bonds_to_insulator_cations": 0.312, "bonds_along_the_face": 0.0, "share_with_under_four_bonds": 0.0}, "largest_force_left_ev_angstrom": 0.084, "quench_ps": 14.1, "structure_from_learned_potential": {"lattice_angstrom": [[11.782, 0.0, 0.0], [0.0, 11.782, 0.0], [0.0, 0.0, 32.106]], "sites_fractional": [["Ga", 0.9621, 0.9905, 0.4552], ["In", 0.2674, 0.2587, 0.4483], ["Ga", 0.0283, 0.5205, 0.4499], ["In", 0.2509, 0.7442, 0.4646], ["Ga", 0.5146, 0.0045, 0.4466], ["In", 0.7313, 0.2329, 0.4745], ["Ga", 0.4832, 0.4731, 0.4587], ["In", 0.7854, 0.7292, 0.4735], ["As", 0.115, 0.371, 0.4096], ["As", 0.3923, 0.1254, 0.405], ["As", 0.1121, 0.875, 0.4172], ["As", 0.3913, 0.6287, 0.4171], ["As", 0.6183, 0.3631, 0.4164], ["As", 0.8715, 0.1385, 0.4151], ["As", 0.6265, 0.852, 0.416], ["As", 0.8902, 0.631, 0.411], ["Ga", 0.9945, 0.2468, 0.3662], ["In", 0.245, 0.9958, 0.3671], ["Ga", 0.0044, 0.7534, 0.3663], ["In", 0.2553, 0.5062, 0.3678], ["Ga", 0.5073, 0.2547, 0.3646], ["In", 0.7443, 0.9951, 0.3696], ["Ga", 0.5048, 0.7509, 0.3679], ["In", 0.748, 0.4983, 0.3698], ["As", 0.1151, 0.125, 0.3211], ["As", 0.385, 0.375, 0.3211], ["As", 0.1151, 0.625, 0.3211], ["As", 0.385, 0.875, 0.3211], ["As", 0.6151, 0.125, 0.3211], ["As", 0.885, 0.375, 0.3211], ["As", 0.6151, 0.625, 0.3211], ["As", 0.885, 0.875, 0.3211], ["Ga", 0.0, 0.0, 0.2752], ["In", 0.25, 0.25, 0.2752], ["Ga", 0.0, 0.5, 0.2752], ["In", 0.25, 0.75, 0.2752], ["Ga", 0.5, 0.0, 0.2752], ["In", 0.75, 0.25, 0.2752], ["Ga", 0.5, 0.5, 0.2752], ["In", 0.75, 0.75, 0.2752], ["As", 0.1151, 0.375, 0.2294], ["As", 0.385, 0.125, 0.2294], ["As", 0.1151, 0.875, 0.2294], ["As", 0.385, 0.625, 0.2294], ["As", 0.6151, 0.375, 0.2294], ["As", 0.885, 0.125, 0.2294], ["As", 0.6151, 0.875, 0.2294], ["As", 0.885, 0.625, 0.2294], ["Ga", 0.0, 0.25, 0.1835], ["In", 0.25, 0.0, 0.1835], ["Ga", 0.0, 0.75, 0.1835], ["In", 0.25, 0.5, 0.1835], ["Ga", 0.5, 0.25, 0.1835], ["In", 0.75, 0.0, 0.1835], ["Ga", 0.5, 0.75, 0.1835], ["In", 0.75, 0.5, 0.1835], ["As", 0.1151, 0.125, 0.1376], ["As", 0.385, 0.375, 0.1376], ["As", 0.1151, 0.625, 0.1376], ["As", 0.385, 0.875, 0.1376], ["As", 0.6151, 0.125, 0.1376], ["As", 0.885, 0.375, 0.1376], ["As", 0.6151, 0.625, 0.1376], ["As", 0.885, 0.875, 0.1376], ["Ga", 0.0037, 0.9987, 0.0924], ["In", 0.2534, 0.2456, 0.0919], ["Ga", 0.9932, 0.5132, 0.0943], ["In", 0.2491, 0.7516, 0.0916], ["Ga", 0.4992, 0.0026, 0.0895], ["In", 0.7512, 0.2454, 0.0915], ["Ga", 0.5086, 0.4977, 0.0916], ["In", 0.7529, 0.744, 0.0891], ["As", 0.1221, 0.3965, 0.0561], ["As", 0.3734, 0.1195, 0.0406], ["As", 0.1136, 0.8708, 0.0434], ["As", 0.3976, 0.6397, 0.0459], ["As", 0.6142, 0.3683, 0.0451], ["As", 0.9012, 0.1294, 0.0477], ["As", 0.622, 0.8795, 0.0435], ["As", 0.8974, 0.6308, 0.0407], ["Ga", 0.0138, 0.2785, 0.0109], ["In", 0.2385, 0.985, 0.9916], ["Ga", 0.0025, 0.772, 0.9871], ["In", 0.2621, 0.5076, 0.0088], ["Ga", 0.466, 0.2736, 0.0012], ["In", 0.7844, 0.9856, 0.003], ["Ga", 0.4761, 0.7876, 0.9993], ["In", 0.7856, 0.466, 0.0049], ["O", 0.8466, 0.7795, 0.715], ["O", 0.7289, 0.1326, 0.8673], ["O", 0.1561, 0.1596, 0.5757], ["O", 0.1054, 0.2574, 0.8105], ["O", 0.7108, 0.726, 0.6388], ["O", 0.6806, 0.1068, 0.7239], ["Al", 0.4304, 0.222, 0.6818], ["Hf", 0.1941, 0.5419, 0.8019], ["Al", 0.9817, 0.9405, 0.8358], ["Al", 0.9837, 0.7316, 0.7054], ["O", 0.5142, 0.7595, 0.5918], ["O", 0.5165, 0.7419, 0.6963], ["O", 0.0054, 0.2543, 0.5154], ["Al", 0.0992, 0.1421, 0.5244], ["Al", 0.2782, 0.0603, 0.8105], ["O", 0.067, 0.2017, 0.6472], ["Al", 0.8237, 0.8004, 0.8777], ["O", 0.68, 0.7748, 0.7636], ["O", 0.8781, 0.3939, 0.7511], ["Hf", 0.8427, 0.7346, 0.7853], ["Al", 0.4111, 0.3479, 0.5273], ["Hf", 0.9545, 0.8916, 0.5455], ["Hf", 0.6562, 0.1208, 0.6608], ["O", 0.5986, 0.5414, 0.7338], ["Hf", 0.8126, 0.2277, 0.7369], ["O", 0.934, 0.7345, 0.5177], ["O", 0.9722, 0.8568, 0.7901], ["Al", 0.8528, 0.1865, 0.8439], ["O", 0.6786, 0.3438, 0.7241], ["O", 0.1234, 0.8995, 0.8449], ["O", 0.3337, 0.306, 0.904], ["O", 0.4218, 0.9744, 0.493], ["O", 0.2374, 0.0921, 0.8631], ["Al", 0.9907, 0.4817, 0.7313], ["O", 0.28, 0.872, 0.7279], ["Hf", 0.4053, 0.3236, 0.7724], ["Hf", 0.8742, 0.5086, 0.8518], ["O", 0.766, 0.2144, 0.7975], ["O", 0.5103, 0.9708, 0.597], ["O", 0.2463, 0.6276, 0.8618], ["O", 0.7463, 0.8454, 0.8318], ["O", 0.0532, 0.5249, 0.8344], ["Al", 0.2315, 0.3476, 0.9421], ["O", 0.3203, 0.1979, 0.6419], ["Hf", 0.3672, 0.021, 0.6277], ["O", 0.6224, 0.8981, 0.5337], ["Hf", 0.1089, 0.5796, 0.9033], ["O", 0.6787, 0.5773, 0.9772], ["O", 0.0988, 0.8447, 0.5679], ["O", 0.5619, 0.2755, 0.6579], ["O", 0.0657, 0.7038, 0.9413], ["O", 0.2269, 0.1429, 0.496], ["Al", 0.089, 0.077, 0.6161], ["Al", 0.2066, 0.7454, 0.5675], ["Hf", 0.4295, 0.6999, 0.6423], ["O", 0.8593, 0.2633, 0.5909], ["O", 0.5596, 0.3148, 0.7937], ["O", 0.5005, 0.799, 0.8542], ["O", 0.1563, 0.0439, 0.7777], ["O", 0.8999, 0.3487, 0.9772], ["Al", 0.4231, 0.8276, 0.729], ["Al", 0.4794, 0.3283, 0.9058], ["O", 0.7642, 0.3724, 0.5161], ["O", 0.6705, 0.9341, 0.6653], ["O", 0.9539, 0.1398, 0.9188], ["O", 0.3104, 0.7696, 0.5278], ["O", 0.1246, 0.6248, 0.4788], ["O", 0.3394, 0.1944, 0.8056], ["O", 0.532, 0.2482, 0.9497], ["O", 0.2054, 0.4523, 0.6472], ["O", 0.9565, 0.4983, 0.9086], ["Hf", 0.6995, 0.4427, 0.7746], ["Hf", 0.3366, 0.7673, 0.8366], ["O", 0.9544, 0.0851, 0.8245], ["O", 0.313, 0.3659, 0.5679], ["Al", 0.2011, 0.9608, 0.8861], ["O", 0.3522, 0.3897, 0.4775], ["O", 0.1317, 0.9802, 0.9343], ["O", 0.9649, 0.1667, 0.7406], ["O", 0.6378, 0.0764, 0.4715], ["O", 0.7248, 0.0857, 0.9586], ["O", 0.5311, 0.4669, 0.8999], ["O", 0.3702, 0.5207, 0.759], ["Hf", 0.9221, 0.3681, 0.5438], ["O", 0.4474, 0.1765, 0.7365], ["O", 0.2148, 0.7134, 0.79], ["Hf", 0.5891, 0.8709, 0.8064], ["Al", 0.6179, 0.4881, 0.8573], ["O", 0.3217, 0.9188, 0.8067], ["Al", 0.6679, 0.4982, 0.5236], ["O", 0.7259, 0.4919, 0.6539], ["Hf", 0.2271, 0.2721, 0.8507], ["O", 0.2932, 0.4048, 0.8181], ["O", 0.8125, 0.215, 0.671], ["O", 0.2731, 0.7322, 0.6153], ["O", 0.8146, 0.868, 0.5772], ["Al", 0.5507, 0.0747, 0.7495], ["O", 0.1147, 0.2674, 0.966], ["O", 0.3787, 0.8908, 0.9721], ["O", 0.7899, 0.1094, 0.5272], ["O", 0.5242, 0.9287, 0.7451], ["O", 0.6762, 0.6, 0.4844], ["O", 0.7176, 0.0643, 0.6065], ["O", 0.9267, 0.9096, 0.9717], ["O", 0.2005, 0.5004, 0.9474], ["O", 0.7485, 0.7757, 0.9226], ["Al", 0.496, 0.6007, 0.7682], ["Hf", 0.9391, 0.3052, 0.6454], ["O", 0.4504, 0.5338, 0.6596], ["O", 0.7241, 0.575, 0.8804], ["O", 0.8347, 0.9117, 0.4856], ["O", 0.3389, 0.3579, 0.985], ["Hf", 0.206, 0.8214, 0.6713], ["O", 0.5812, 0.0569, 0.8042], ["O", 0.524, 0.9875, 0.9096], ["O", 0.4485, 0.7424, 0.7781], ["O", 0.3287, 0.0005, 0.564], ["Al", 0.8331, 0.1179, 0.5792], ["O", 0.1205, 0.6182, 0.5671], ["Al", 0.032, 0.6259, 0.5229], ["O", 0.0783, 0.8432, 0.7157], ["Hf", 0.2928, 0.5046, 0.699], ["O", 0.5642, 0.545, 0.8117], ["Al", 0.9771, 0.9958, 0.9291], ["O", 0.7271, 0.4043, 0.8364], ["O", 0.0286, 0.017, 0.5072], ["O", 0.8982, 0.6929, 0.8497], ["O", 0.312, 0.8607, 0.8911], ["O", 0.9043, 0.5675, 0.6023], ["O", 0.2947, 0.6729, 0.6905], ["O", 0.9616, 0.0411, 0.5897], ["Hf", 0.5934, 0.4373, 0.6801], ["Hf", 0.0576, 0.5513, 0.6238], ["Hf", 0.6839, 0.7943, 0.6974], ["O", 0.1473, 0.483, 0.7414], ["Hf", 0.665, 0.8781, 0.6026], ["O", 0.0445, 0.3853, 0.5949], ["O", 0.9712, 0.4972, 0.5062], ["O", 0.9206, 0.9168, 0.8854], ["Hf", 0.2138, 0.3063, 0.6091], ["Al", 0.4424, 0.8696, 0.9189], ["O", 0.0624, 0.6932, 0.6603], ["Hf", 0.6432, 0.6507, 0.9275], ["Al", 0.7152, 0.9916, 0.5068], ["Hf", 0.4514, 0.878, 0.5471], ["O", 0.9739, 0.6282, 0.7445], ["O", 0.5042, 0.7448, 0.9429], ["Hf", 0.9786, 0.3074, 0.9203], ["O", 0.6868, 0.5531, 0.5715], ["O", 0.384, 0.3549, 0.7073], ["O", 0.984, 0.4512, 0.6758], ["O", 0.3768, 0.873, 0.6598], ["Hf", 0.6183, 0.1187, 0.9158], ["O", 0.4872, 0.0808, 0.6679], ["O", 0.1311, 0.3522, 0.8952], ["O", 0.5443, 0.2348, 0.8705], ["O", 0.8035, 0.572, 0.7939], ["Al", 0.3535, 0.0918, 0.5202], ["Al", 0.6288, 0.1961, 0.826], ["O", 0.9054, 0.3169, 0.8638], ["Al", 0.0459, 0.1456, 0.7841], ["O", 0.4427, 0.2052, 0.5251], ["Hf", 0.1524, 0.8677, 0.7727], ["Al", 0.7588, 0.5908, 0.6149], ["O", 0.5274, 0.4434, 0.5155], ["O", 0.1853, 0.9791, 0.6398]]}, "structure_after_r2scan": {"lattice_angstrom": [[11.782, 0.0, 0.0], [0.0, 11.782, 0.0], [0.0, 0.0, 32.106]], "sites_fractional": [["Ga", 0.9549, 0.985, 0.4551], ["In", 0.2653, 0.2578, 0.4491], ["Ga", 0.0227, 0.5174, 0.4494], ["In", 0.2445, 0.7405, 0.4645], ["Ga", 0.5082, 0.0017, 0.4462], ["In", 0.724, 0.2277, 0.4736], ["Ga", 0.4825, 0.4739, 0.4595], ["In", 0.7746, 0.723, 0.4734], ["As", 0.1119, 0.3683, 0.41], ["As", 0.3884, 0.125, 0.4048], ["As", 0.1069, 0.8716, 0.4174], ["As", 0.3884, 0.6275, 0.4174], ["As", 0.6134, 0.3603, 0.4163], ["As", 0.8693, 0.137, 0.4154], ["As", 0.6221, 0.8494, 0.4157], ["As", 0.8856, 0.6294, 0.4107], ["Ga", 0.9926, 0.2445, 0.3661], ["In", 0.2416, 0.9931, 0.3677], ["Ga", 0.0019, 0.7508, 0.3664], ["In", 0.2529, 0.5037, 0.3685], ["Ga", 0.505, 0.2529, 0.3645], ["In", 0.7429, 0.9938, 0.3699], ["Ga", 0.5013, 0.7482, 0.3675], ["In", 0.7447, 0.4951, 0.3703], ["As", 0.1151, 0.125, 0.3211], ["As", 0.385, 0.375, 0.3211], ["As", 0.1151, 0.625, 0.3211], ["As", 0.385, 0.875, 0.3211], ["As", 0.6151, 0.125, 0.3211], ["As", 0.885, 0.375, 0.3211], ["As", 0.6151, 0.625, 0.3211], ["As", 0.885, 0.875, 0.3211], ["Ga", 0.0, 0.0, 0.2752], ["In", 0.25, 0.25, 0.2752], ["Ga", 0.0, 0.5, 0.2752], ["In", 0.25, 0.75, 0.2752], ["Ga", 0.5, 0.0, 0.2752], ["In", 0.75, 0.25, 0.2752], ["Ga", 0.5, 0.5, 0.2752], ["In", 0.75, 0.75, 0.2752], ["As", 0.1151, 0.375, 0.2294], ["As", 0.385, 0.125, 0.2294], ["As", 0.1151, 0.875, 0.2294], ["As", 0.385, 0.625, 0.2294], ["As", 0.6151, 0.375, 0.2294], ["As", 0.885, 0.125, 0.2294], ["As", 0.6151, 0.875, 0.2294], ["As", 0.885, 0.625, 0.2294], ["Ga", 0.0, 0.25, 0.1835], ["In", 0.25, 0.0, 0.1835], ["Ga", 0.0, 0.75, 0.1835], ["In", 0.25, 0.5, 0.1835], ["Ga", 0.5, 0.25, 0.1835], ["In", 0.75, 0.0, 0.1835], ["Ga", 0.5, 0.75, 0.1835], ["In", 0.75, 0.5, 0.1835], ["As", 0.1151, 0.125, 0.1376], ["As", 0.385, 0.375, 0.1376], ["As", 0.1151, 0.625, 0.1376], ["As", 0.385, 0.875, 0.1376], ["As", 0.6151, 0.125, 0.1376], ["As", 0.885, 0.375, 0.1376], ["As", 0.6151, 0.625, 0.1376], ["As", 0.885, 0.875, 0.1376], ["Ga", 0.0034, 0.998, 0.0919], ["In", 0.2533, 0.245, 0.0918], ["Ga", 0.9934, 0.5124, 0.0939], ["In", 0.2489, 0.7514, 0.0908], ["Ga", 0.4988, 0.002, 0.0893], ["In", 0.7509, 0.2451, 0.0915], ["Ga", 0.5082, 0.4978, 0.0913], ["In", 0.7519, 0.7441, 0.0886], ["As", 0.1206, 0.3943, 0.0553], ["As", 0.3703, 0.1159, 0.0401], ["As", 0.1092, 0.8678, 0.0424], ["As", 0.3977, 0.6396, 0.0446], ["As", 0.6106, 0.3657, 0.045], ["As", 0.899, 0.1273, 0.0469], ["As", 0.6171, 0.8772, 0.0426], ["As", 0.8967, 0.6299, 0.0403], ["Ga", 0.0108, 0.2766, 0.0101], ["In", 0.2343, 0.9817, 0.9902], ["Ga", 0.996, 0.7703, 0.9851], ["In", 0.2599, 0.5071, 0.0082], ["Ga", 0.46, 0.2713, 0.0011], ["In", 0.7782, 0.9848, 0.0024], ["Ga", 0.4696, 0.7896, 0.9969], ["In", 0.7824, 0.4638, 0.0059], ["O", 0.8349, 0.7761, 0.7142], ["O", 0.7219, 0.132, 0.867], ["O", 0.1455, 0.1565, 0.5749], ["O", 0.0951, 0.2543, 0.8105], ["O", 0.6951, 0.722, 0.6396], ["O", 0.6707, 0.1043, 0.7239], ["Al", 0.4196, 0.2171, 0.6814], ["Hf", 0.1842, 0.5393, 0.8015], ["Al", 0.9727, 0.938, 0.8351], ["Al", 0.9731, 0.7305, 0.705], ["O", 0.5039, 0.7561, 0.5916], ["O", 0.5025, 0.7416, 0.6971], ["O", 0.0003, 0.2468, 0.5123], ["Al", 0.0926, 0.1349, 0.5234], ["Al", 0.2692, 0.057, 0.8098], ["O", 0.0572, 0.1999, 0.6463], ["Al", 0.8163, 0.7974, 0.8781], ["O", 0.6705, 0.7734, 0.7645], ["O", 0.869, 0.3914, 0.7507], ["Hf", 0.8336, 0.7313, 0.7852], ["Al", 0.4052, 0.3455, 0.527], ["Hf", 0.9451, 0.8851, 0.5453], ["Hf", 0.6461, 0.1171, 0.6608], ["O", 0.5899, 0.54, 0.7334], ["Hf", 0.8041, 0.2248, 0.7363], ["O", 0.922, 0.7278, 0.5173], ["O", 0.9623, 0.8542, 0.7894], ["Al", 0.8454, 0.1844, 0.8433], ["O", 0.6711, 0.3424, 0.7235], ["O", 0.1147, 0.8974, 0.8438], ["O", 0.3254, 0.3008, 0.9036], ["O", 0.4139, 0.9695, 0.4917], ["O", 0.2284, 0.0888, 0.8624], ["Al", 0.9816, 0.4788, 0.7308], ["O", 0.2721, 0.8683, 0.7269], ["Hf", 0.3961, 0.3195, 0.7717], ["Hf", 0.8646, 0.505, 0.8516], ["O", 0.7581, 0.2128, 0.797], ["O", 0.5019, 0.9677, 0.5958], ["O", 0.2384, 0.6228, 0.8609], ["O", 0.7366, 0.8443, 0.8331], ["O", 0.0437, 0.5228, 0.8339], ["Al", 0.2253, 0.3463, 0.9416], ["O", 0.3095, 0.1957, 0.6415], ["Hf", 0.3573, 0.0178, 0.6266], ["O", 0.6141, 0.892, 0.5324], ["Hf", 0.1007, 0.5735, 0.9024], ["O", 0.6747, 0.5712, 0.9766], ["O", 0.0894, 0.8355, 0.5665], ["O", 0.5509, 0.2712, 0.658], ["O", 0.058, 0.7006, 0.9396], ["O", 0.2193, 0.1366, 0.4945], ["Al", 0.0791, 0.0745, 0.6157], ["Al", 0.1983, 0.7373, 0.5671], ["Hf", 0.4188, 0.6974, 0.6423], ["O", 0.8527, 0.2574, 0.5896], ["O", 0.5501, 0.3101, 0.7928], ["O", 0.49, 0.8015, 0.8561], ["O", 0.1477, 0.042, 0.7768], ["O", 0.8957, 0.3461, 0.9769], ["Al", 0.4135, 0.8233, 0.732], ["Al", 0.471, 0.326, 0.9062], ["O", 0.7591, 0.3663, 0.5152], ["O", 0.6595, 0.9308, 0.6655], ["O", 0.9488, 0.1377, 0.9172], ["O", 0.3026, 0.7637, 0.5277], ["O", 0.116, 0.6236, 0.4782], ["O", 0.3302, 0.191, 0.805], ["O", 0.5249, 0.2456, 0.9497], ["O", 0.1967, 0.4471, 0.647], ["O", 0.9468, 0.4956, 0.9085], ["Hf", 0.6904, 0.4404, 0.7743], ["Hf", 0.3257, 0.7641, 0.8364], ["O", 0.945, 0.0821, 0.8232], ["O", 0.3056, 0.3613, 0.5673], ["Al", 0.1923, 0.9577, 0.8854], ["O", 0.349, 0.3913, 0.4771], ["O", 0.1241, 0.9777, 0.9336], ["O", 0.9571, 0.1654, 0.7394], ["O", 0.6324, 0.0717, 0.4706], ["O", 0.72, 0.0865, 0.9581], ["O", 0.5222, 0.4648, 0.9004], ["O", 0.3618, 0.5173, 0.7584], ["Hf", 0.9185, 0.3584, 0.5418], ["O", 0.4374, 0.1718, 0.736], ["O", 0.2049, 0.7115, 0.7896], ["Hf", 0.582, 0.8709, 0.8079], ["Al", 0.6083, 0.4844, 0.8575], ["O", 0.3122, 0.9154, 0.8058], ["Al", 0.6656, 0.4928, 0.5217], ["O", 0.7054, 0.4855, 0.6492], ["Hf", 0.2181, 0.2691, 0.8502], ["O", 0.283, 0.4008, 0.8172], ["O", 0.8025, 0.2129, 0.6703], ["O", 0.2619, 0.7216, 0.615], ["O", 0.8042, 0.8641, 0.5769], ["Al", 0.5418, 0.0721, 0.7499], ["O", 0.1098, 0.2648, 0.9647], ["O", 0.3749, 0.8919, 0.9694], ["O", 0.783, 0.1025, 0.527], ["O", 0.5152, 0.9257, 0.7463], ["O", 0.6673, 0.587, 0.4793], ["O", 0.708, 0.0608, 0.6067], ["O", 0.9204, 0.9083, 0.9711], ["O", 0.194, 0.4986, 0.9474], ["O", 0.744, 0.7711, 0.9236], ["Al", 0.4871, 0.5963, 0.7684], ["Hf", 0.9291, 0.3022, 0.6445], ["O", 0.4396, 0.5311, 0.6601], ["O", 0.7145, 0.573, 0.8796], ["O", 0.8282, 0.9069, 0.4849], ["O", 0.3344, 0.357, 0.9842], ["Hf", 0.1957, 0.8182, 0.6705], ["O", 0.5739, 0.0559, 0.8045], ["O", 0.5199, 0.9861, 0.9085], ["O", 0.44, 0.7376, 0.7799], ["O", 0.3203, 0.9971, 0.5627], ["Al", 0.824, 0.112, 0.5791], ["O", 0.1109, 0.6112, 0.5664], ["Al", 0.0228, 0.6215, 0.5224], ["O", 0.0681, 0.8419, 0.7153], ["Hf", 0.2836, 0.502, 0.6987], ["O", 0.5548, 0.5399, 0.8117], ["Al", 0.9699, 0.994, 0.9284], ["O", 0.7172, 0.4007, 0.8362], ["O", 0.0224, 0.009, 0.507], ["O", 0.8888, 0.6908, 0.8492], ["O", 0.303, 0.8581, 0.8903], ["O", 0.8953, 0.5754, 0.6076], ["O", 0.2838, 0.6693, 0.6901], ["O", 0.9525, 0.0352, 0.5896], ["Hf", 0.5804, 0.4324, 0.6801], ["Hf", 0.0488, 0.5505, 0.6242], ["Hf", 0.6715, 0.7919, 0.6981], ["O", 0.1373, 0.4802, 0.7413], ["Hf", 0.6553, 0.8743, 0.6028], ["O", 0.0328, 0.3846, 0.5936], ["O", 0.9645, 0.4917, 0.5054], ["O", 0.9131, 0.9143, 0.8848], ["Hf", 0.2046, 0.3037, 0.6087], ["Al", 0.44, 0.8648, 0.9145], ["O", 0.055, 0.6923, 0.6605], ["Hf", 0.6375, 0.6467, 0.9278], ["Al", 0.7081, 0.986, 0.5063], ["Hf", 0.4436, 0.8736, 0.5465], ["O", 0.9636, 0.6258, 0.7438], ["O", 0.4986, 0.7422, 0.9415], ["Hf", 0.9721, 0.3054, 0.9197], ["O", 0.6946, 0.5631, 0.5661], ["O", 0.3753, 0.351, 0.7067], ["O", 0.9755, 0.4469, 0.6756], ["O", 0.3644, 0.8687, 0.656], ["Hf", 0.6119, 0.1181, 0.9155], ["O", 0.4766, 0.0766, 0.667], ["O", 0.1236, 0.3557, 0.8943], ["O", 0.5378, 0.2358, 0.8704], ["O", 0.7948, 0.5688, 0.7936], ["Al", 0.3458, 0.0868, 0.5187], ["Al", 0.6214, 0.1959, 0.8261], ["O", 0.8967, 0.3148, 0.8635], ["Al", 0.0372, 0.1434, 0.7831], ["O", 0.4331, 0.2022, 0.5223], ["Hf", 0.1429, 0.8657, 0.7719], ["Al", 0.7477, 0.5912, 0.6141], ["O", 0.5242, 0.4387, 0.5164], ["O", 0.1751, 0.9764, 0.6388]]}, "definitions": "The barrier for holes is the channel's valence edge less the insulator's, and that for electrons is the insulator's conduction edge less the channel's. By our own rule, the glass's valence edge passes over one filled level for every 20 anions, which in oxides usually puts it 0.2 to 0.7 eV under the highest, and with nitrogen can put it further. Its conduction edge passes over up to as many empty levels that are spread over fewer than ten atoms.", "run_times": ["r²SCAN and HSE06 on the channel's crystal in our DFT code (8 atoms): 279 s on 16 vCPUs (AMD EPYC).", "melt, quench and vibrations of the glass with PET-MAD, 6 runs (110 atoms): 1,183 to 3,055 s each on 4 vCPUs (AMD EPYC, Intel Xeon).", "r²SCAN relaxation of the glass in our DFT code, 6 runs (110 atoms): 103 to 421 s each on 16 vCPUs (AMD EPYC, Intel Xeon).", "levels of the glass in our DFT code, once with HSE06 and twice with dielectric-dependent PBE0, 6 runs (110 atoms): 289 to 497 s each on 16 vCPUs (AMD EPYC).", "melt and quench of the insulator on the channel with PET-MAD, 10 runs (254 atoms): 557 to 2,826 s each on 16 vCPUs (AMD EPYC, Intel Xeon).", "r²SCAN relaxation of the stack in our DFT code, 10 runs (254 atoms): 331 to 510 s each on 16 vCPUs (AMD EPYC, Intel Xeon)."]}